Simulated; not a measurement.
{"title": "Nb dissolved in RuAl", "series": ["Guests in RuAl, on the Al site", "Guests in RuAl, on the Ru site", "Nb in intermetallic compounds, on a host atom's site"], "method": "Plane-wave PAW DFT in our DFT code, in a neutral periodic cell of the ideal crystal, of fixed size, at 0 K, with no zero-point energy or spin–orbit coupling. The learned potential PET-MAD-S 1.6 proposed starting structures, and gives none of the values. r²SCAN relaxed them with quicker settings: a 2×2×2 k-mesh, a smearing of 0.2 eV, coarser grids, larger cores for a host's late metals, and plane waves that fade out around 390 eV. r²SCAN's energies are single points at those structures, on a 5×5×5 mesh (interpolated from a coarser one) with that cutoff at 450 eV and a search for lower electronic and magnetic states, and are extrapolated from a smearing of 0.1 eV to none. PBEsol, RPBE and optB86b-vdW gave single points on the coarse mesh, with spin only where r²SCAN has moments and with those structures stretched to each one's own lattice, and take r²SCAN's correction for the mesh.", "definitions": "A solution energy is that of putting one guest atom in the crystal, and is positive where that costs energy. The guest comes from body-centred cubic Nb. A removed host atom goes to a reservoir at either of two limits. Each is where the host meets that pure element (hexagonal close-packed Ru; face-centred cubic Al) or, if that comes first, where the other element's vacancies cost nothing. Each method has its own limits, which are named as in r²SCAN. These are outer bounds, which ignore antisites, the host's other compounds and any that the guest would form. A relaxation volume is by how much the defect would swell a free crystal, from the cell's pressure. The strain energy is roughly what that swelling would take off the solution energy, and hasn't been taken off. A route's highest saddle includes the making of any vacancy, and so is its activation energy in equilibrium, along its easiest direction. Routes and sites that aren't listed aren't compared, and may be lower.", "known_errors": "These solution energies haven't been checked against measurements. In compounds, activation energies were on average 51% off the measured ones, and 9 of 10 were too high. That misses our mark for the values. In tests, a final mesh 1.6 times as dense moved 9 solution energies by 0.03 eV on average (0.9% of their size, and 0.06 eV at most). Cells of twice the size moved 15 solution energies by 0.05 eV on average (1.4% of their size, and 0.19 eV at most). VASP in our DFT code's place moved 9 solution energies by 0.01 eV on average (0.3% of their size, and 0.03 eV at most).", "doubts": ["Some of these results are doubtful; see the notes after them."], "host": {"name": "RuAl", "structure": "CsCl type", "space_group": "Pm-3m (221)", "r²SCAN lattice constants, Å": [2.983, 2.983, 2.983], "r²SCAN bulk modulus, GPa": 220, "supercell": "108 sites, at least 12.66 Å from their images", "formation energy, eV per atom": {"r²SCAN": -0.71, "PBEsol": -0.63, "RPBE": -0.63, "optB86b-vdW": -0.63}, "r²SCAN mean Bader charges, e": {"Ru": -2.12, "Al": 2.12}, "r²SCAN chemical potentials, in eV from the pure elements'": {"Ru-rich": {"Ru": 0.0, "Al": -1.42}, "Al-rich": {"Ru": -1.42, "Al": 0.0}}}, "sites": {"on the Ru site": {"solution energy, eV": {"against pure Ru": {"r²SCAN": 0.57, "PBEsol": 0.73, "RPBE": 0.62, "optB86b-vdW": 0.67}, "Ru-rich": {"r²SCAN": 0.57, "PBEsol": 0.73, "RPBE": 0.62, "optB86b-vdW": 0.67}, "Al-rich": {"r²SCAN": -0.85, "PBEsol": -0.52, "RPBE": -0.65, "optB86b-vdW": -0.59}}, "agreement": "r²SCAN, PBEsol, RPBE and optB86b-vdW put its value against pure Ru from 0.57 to 0.73 eV, a spread of 28% of r²SCAN's value.", "in r²SCAN": {"guest's nearest atoms' distances, Å": {"Al": [2.76, 2.76, 2.76, 2.76, 2.77, 2.77, 2.77, 2.77], "Ru": [2.82, 2.83, 2.84, 2.85, 2.85, 2.86]}, "guest's Bader charge, e": 0.81, "guest's Bader volume, Å³": 14.4, "guest's moment, μB": 0.0, "relaxation volume, Å³": 7.2, "those distances in the perfect crystal, Å": {"Al": [2.58, 2.58, 2.58, 2.58, 2.58, 2.58, 2.58, 2.58], "Ru": [2.98, 2.98, 2.98, 2.98, 2.98, 2.98]}, "guest's distance from the site, Å": 0.02, "largest move of a host atom, Å": 0.19, "strain energy of the fixed cell, eV": 0.02, "atoms around the guest (x y z from it, Å)": "Al -1.59 -1.58 1.60; Al -1.59 -1.58 -1.60; Al 1.60 -1.58 1.60; Al 1.60 -1.58 -1.60; Al -1.59 1.61 1.60; Al -1.59 1.61 -1.60; Al 1.60 1.61 1.59; Al 1.60 1.61 -1.59; Ru 0.00 -2.82 0.00; Ru -2.83 0.01 0.00; Ru 2.84 0.01 0.00; Ru 0.00 0.01 2.85; Ru 0.00 0.01 -2.85; Ru 0.00 2.86 0.00"}}, "on the Al site": {"solution energy, eV": {"against pure Al": {"r²SCAN": -0.23, "PBEsol": -0.12, "RPBE": -0.15, "optB86b-vdW": -0.14}, "Ru-rich": {"r²SCAN": -1.65, "PBEsol": -1.38, "RPBE": -1.42, "optB86b-vdW": -1.4}, "Al-rich": {"r²SCAN": -0.23, "PBEsol": -0.12, "RPBE": -0.15, "optB86b-vdW": -0.14}}, "agreement": "r²SCAN, PBEsol, RPBE and optB86b-vdW put its value against pure Al from -0.23 to -0.12 eV, a spread of 48% of r²SCAN's value.", "in r²SCAN": {"guest's nearest atoms' distances, Å": {"Ru": [2.62, 2.62, 2.62, 2.62, 2.62, 2.62, 2.62, 2.62], "Al": [3.0, 3.0, 3.0, 3.0, 3.0, 3.01]}, "guest's Bader charge, e": 1.37, "guest's Bader volume, Å³": 11.6, "guest's moment, μB": 0.0, "relaxation volume, Å³": 5.4, "those distances in the perfect crystal, Å": {"Ru": [2.58, 2.58, 2.58, 2.58, 2.58, 2.58, 2.58, 2.58], "Al": [2.98, 2.98, 2.98, 2.98, 2.98, 2.98]}, "guest's distance from the site, Å": 0.0, "largest move of a host atom, Å": 0.04, "strain energy of the fixed cell, eV": 0.01, "atoms around the guest (x y z from it, Å)": "Ru 1.51 -1.51 1.52; Ru -1.51 -1.51 1.52; Ru 1.51 1.51 -1.52; Ru 1.51 1.51 1.52; Ru 1.51 -1.51 -1.52; Ru -1.51 1.51 1.52; Ru -1.51 -1.51 -1.52; Ru -1.51 1.51 -1.52; Al 3.00 0.00 0.00; Al 0.00 -3.00 0.00; Al -3.00 0.00 0.00; Al 0.00 3.00 0.00; Al 0.00 0.00 3.00; Al 0.00 0.00 -3.01"}}}, "compared": {"Ru-rich": {"lowest of these sites": {"r²SCAN": "Al site", "PBEsol": "Al site", "RPBE": "Al site", "optB86b-vdW": "Al site"}, "each route's highest saddle over the guest on its lowest site, eV": {"by Ru vacancies": {"r²SCAN": 6.1, "PBEsol": 6.12, "RPBE": 5.7, "optB86b-vdW": 5.9}, "by Al vacancies": {"r²SCAN": 6.25, "PBEsol": 6.28, "RPBE": 5.71, "optB86b-vdW": 6.04}}, "lowest of these routes": {"r²SCAN": "by Ru vacancies", "PBEsol": "by Ru vacancies", "RPBE": "by Ru vacancies", "optB86b-vdW": "by Ru vacancies"}}, "Al-rich": {"lowest of these sites": {"r²SCAN": "Ru site", "PBEsol": "Ru site", "RPBE": "Ru site", "optB86b-vdW": "Ru site"}, "each route's highest saddle over the guest on its lowest site, or in a pair with a vacancy where that lies lower, eV": {"by Ru vacancies": {"PBEsol": 2.84, "RPBE": 2.58, "optB86b-vdW": 2.68}, "by Al vacancies": {"r²SCAN": 8.6, "PBEsol": 8.02, "RPBE": 7.66, "optB86b-vdW": 7.85}}, "such a pair's depth under the lowest site, with its vacancy paid for and with no clusters, eV": {"on Ru sites": {"r²SCAN": 0.31, "PBEsol": 0.09, "RPBE": 0.19, "optB86b-vdW": 0.1}}, "lowest of these routes": {"r²SCAN": "by Ru vacancies", "PBEsol": "by Ru vacancies", "RPBE": "by Ru vacancies", "optB86b-vdW": "by Ru vacancies"}}}, "notes_on_the_results": {"doubts": ["The route by Ru vacancies has doubts, which its own record lists.", "The route by Al vacancies has doubts, which its own record lists."]}, "run_times": ["r²SCAN relaxation of the perfect supercell, in our DFT code (108 atoms): 33 s on 16 vCPUs (AMD EPYC).", "r²SCAN single points at the full cutoff, on the fine mesh with a search for lower electronic states, and on the coarse mesh, in our DFT code, 3 runs (108 atoms): 963 to 1,909 s each on 16 vCPUs (AMD EPYC, Intel Xeon).", "single points in PBEsol, RPBE, optB86b-vdW, in our DFT code, 3 runs (108 atoms): 70 to 543 s each on 8 vCPUs (AMD EPYC, Intel Xeon).", "relaxations of a reference crystal or molecule in each functional, in our DFT code, 8 runs (1 to 2 atoms): 4 to 14 s each on 8 vCPUs (AMD EPYC).", "a search for single sites' forms with the learned potential PET-MAD-S 1.6, which only proposes structures, 2 runs (108 atoms): 82 to 98 s each on 4 vCPUs (Intel Xeon).", "r²SCAN relaxations of one site, in our DFT code, 2 runs (108 atoms): 117 to 182 s each on 8 vCPUs (AMD EPYC)."]}